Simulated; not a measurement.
{"formula": "AlVCl6", "space_group": "C2/c", "property": "magnetic ordering temperature, exchange couplings and magnons", "method": {"name": "r²SCAN+U+rVV10 (U = 1 eV on V) fit to collinear orders' energies, with a classical Monte Carlo", "program": "The DFT code and UppASD 6.0.2", "known_error": "On oxides and fluorides with a U it was mostly too low, and came within a quarter of the measured ordering temperature for 7 of 9 in our first test but only 1 of 11 in a second, where it gave 0.1 to 2 times the measured one, and it was far too high for a ferromagnetic iodide."}, "notes": ["These values belong to the calculated collinear order, which may well not be the real one, and another order would have others.", "The couplings are from the energies of collinear orders, with the relaxed crystal held. 13 runs were made, in cells of up to 64 atoms. The k-meshes have 8 to 16 points.", "The Curie–Weiss temperature is much rougher than an ordering temperature, and can have the wrong sign where couplings compete.", "A coupling's neighbours are the number of such pairs that an atom of its first site has, on average.", "With the same couplings, quantum spins S would have mean-field and Curie–Weiss temperatures (S + 1)/S times as large as these classical ones.", "With a U the couplings and magnons may still be too strong. Classical spins order too low, which can hide that in the temperature.", "The remaining notes are on the crystal's structure and ground state.", "In our tests on five chlorides and bromides, the gap in r²SCAN with a U was up to 1.5 eV too narrow.", "r²SCAN+U+rVV10 can choose the wrong magnetic order, or give one to a crystal that really has none.", "With a U, an order of the d orbitals can distort a crystal far more than it really does."], "caution": "Some of these results are doubtful; see the notes after them.", "values": {"neel_temperature_K": 1.5, "mean_field_temperature_K": 3.3, "curie_weiss_temperature_K": -3.7, "model_keeps_the_order": null, "magnon_bandwidth_meV": null, "mean_spins_with_what_they_induce_μB": {"V": 2.0}, "chief_couplings": [{"pair": "V–V", "distance_Å": 5.78, "neighbours": 1, "spins": "opposed", "J_meV": -0.11}, {"pair": "V–V", "distance_Å": 5.78, "neighbours": 1, "spins": "opposed", "J_meV": -0.1}, {"pair": "V–V", "distance_Å": 6.0, "neighbours": 4, "spins": "half opposed", "J_meV": -0.04}, {"pair": "V–V", "distance_Å": 6.02, "neighbours": 2, "spins": "opposed", "J_meV": -0.31}, {"pair": "V–V", "distance_Å": 8.29, "neighbours": 2, "spins": "half opposed", "J_meV": 0.02}]}, "structure": {"cell": {"a": 6.025, "b": 10.375, "c": 11.569, "beta": 90.48}, "sites": [["Al", "4e", 0, 0.1664, 0.25], ["V", "4e", 0, 0.502, 0.25], ["Cl", "8f", 0.1396, 0.3292, 0.3669], ["Cl", "8f", 0.172, 0.0131, 0.3654], ["Cl", "8f", 0.1853, 0.344, 0.8661]], "relaxed_in": "r²SCAN+U+rVV10 (U = 1 eV on V)", "starting_structure": "a guess, made by putting other elements into another crystal's structure, and relaxing or resizing it with learned potentials"}, "ground_state": {"method": "r²SCAN+U+rVV10", "program": "dft", "energy_above_hull_meV_per_atom": 1, "magnetic_order": "antiferromagnetic"}, "notes_on_the_results": {"notes": ["They are fitted to E = −Σ J e·e over pairs of unit vectors, so a positive J favours parallel spins. There are 7 couplings, out to 8.3 Å, which take in those of longer bonds. The fit misses the energies by 0.01 meV per spin, where those energies span 0.91 meV per spin.", "All of one atom's couplings add up to: V +0.84 meV. In such a sum each counts as positive where it favours this order. In the model, parallel spins lie 0.90 meV per spin above this order, with the structure held.", "Cooled in UppASD, the model ends in a spiral or canted state, under 0.01 meV per spin below this order. That gain is 0.9% of the cooled state's energy. In that state the V–V pairs at 6.00 Å that are parallel in this order have a mean cosine of +0.12, and the V–V pairs at 6.00 Å that are opposed in this order have a mean cosine of −0.22. The gain is under twice what the fit misses its own energies by, so it doesn't show which state is really lower.", "In a classical Monte Carlo (UppASD) the cooled state orders at 1.5 K, against 3.3 K in mean field. That state isn't the collinear order that was calculated, but is nearly level with it and has no net moment either, so its temperatures are taken for the crystal's.", "The remaining notes are on the crystal's structure and ground state.", "The crystal's relaxation began in space group P-31c with 16 atoms in the primitive cell, and didn't keep that symmetry."]}, "run_times": {"this_property": ["r²SCAN+U+rVV10 single point, 13 runs (spin-polarised): from 28 s to 65 s (both of those: 64 atoms, 8 k-points) on 16 vCPUs (Intel Xeon), summing to 9.7 min.", "UppASD, classical Heisenberg Monte Carlo temperature scan with the model's ground state (4 spins and 20 couplings per cell, supercells of some thousands of spins): 67 s on 16 vCPUs (Intel Xeon).", "Together these used 2.9 vCPU-hours."]}}